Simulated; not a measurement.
{"formula": "Ba2BiBr", "space_group": "R-3m", "property": "band gap", "method": {"name": "HSE06, without phonons or spin–orbit coupling, but for the values that name the coupling", "program": "dft", "known_error": "In our tests on 56 compounds of Tl, Pb or Bi, HSE06 without spin–orbit coupling missed the measured gap by 0.5 eV on average, and was usually too wide."}, "notes": ["The change that spin–orbit coupling makes to the gap is from HSE06 made self-consistent with it.", "In our tests on 16 gaps under 4 eV, HSE06 with the coupling was 0.2 eV narrower than measured on average, and it can be 1 eV narrower in an ionic crystal.", "Coordinates of k are in the reciprocal axes of the conventional cell."], "structure": {"cell": {"a": 5.061, "c": 22.89}, "sites": [["Ba", "6c", 0, 0, 0.2531], ["Bi", "3a", 0, 0, 0], ["Br", "3b", 0, 0, 0.5]], "relaxed_in": "r²SCAN+rVV10", "starting_structure": "a calculated one, made by putting other elements into a structure from the Materials Project or the Crystallography Open Database and relaxing it with the learned potential PET-OMat"}, "values": {"band_gap_eV": 1.3, "gap_type": "indirect", "valence_top_at": "Γ", "conduction_bottom_at": "zone-boundary point k = (0, 0.5, 1)", "least_direct_gap_eV": 1.45, "least_direct_gap_at": "zone-boundary point k = (0, 0.5, 1)", "band_gap_with_spin_orbit_eV": 0.8, "least_direct_gap_with_spin_orbit_eV": 1.1}, "ground_state": {"method": "r²SCAN+rVV10", "program": "dft", "energy_above_hull_meV_per_atom": 50, "band_gap_eV": 0.99, "band_gap_with_spin_orbit_eV": 0.55, "magnetic_order": "none"}, "run_times": {"this_property": ["HSE06 single point with band energies, 2 runs (4 atoms): 15 s (108 k-points, bands at 2 k-points) and 15 s (25 k-points, bands at 1 k-point) on 16 vCPUs (Intel Xeon).", "HSE06+SOC single point with band energies (4 atoms, 25 k-points, bands at 1 k-point): 21 s on 16 vCPUs (Intel Xeon).", "Together these used 14 vCPU-minutes."]}}